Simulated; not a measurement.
{"formula": "Mn4SnTe8", "space_group": "R-3m", "property": "Mössbauer parameters", "of": {"nucleus": "119Sn"}, "method": {"name": "r²SCAN+rVV10", "program": "dft", "known_error": "In our tests its isomer shifts missed 27 measured ones by 0.12 mm/s on average, and its splittings were typically a quarter off, and too large for tin(II)."}, "notes": ["The parameters are for atoms at rest. Velocities are for the γ ray of 23.87 keV. The splitting has the sign of eQVzz, for the excited level's tabulated quadrupole moment Q of −132 mb (Stone, IAEA, INDC(NDS)-0833, 2021).", "The hyperfine field rests on the calculated magnetic order, leaves out its orbital and dipolar parts, and isn't given as a value. At Sb in Pd₂MnSb it was 15% too large (Phys. Rev. C 13, OSTI 7362589).", "The isomer shift is against CaSnO₃ or SnO₂, from the density at the nucleus by a straight line that is fitted to the measured shifts of 27 sites. How well it ranks similar crystals hasn't been tested.", "Spin–orbit coupling is left out, which can move the gradients at and beside Sn and Te. In our tests it moved some heavy elements' by next to nothing, and Bi's in Bi₂Se₃ by over half.", "The gradients are those of the magnetic state, whose order, uneven filling of the orbitals or slight distortion can give a site a gradient or an asymmetry that the structure's symmetry forbids.", "The remaining notes are on the crystal's structure and ground state.", "r²SCAN+rVV10 can give a metal moments that are too large, or that the real one lacks, and can choose the wrong order."], "structure": {"cell": {"a": 7.911, "c": 20.911}, "sites": [["Mn", "3a", 0, 0, 0], ["Mn", "9e", 0.5, 0, 0], ["Sn", "3b", 0, 0, 0.5], ["Te", "6c", 0, 0, 0.26], ["Te", "18h", 0.1652, 0.8348, 0.0743]], "relaxed_in": "r²SCAN+rVV10", "starting_structure": "a calculated one from the Alexandria database"}, "values": {"sites": {"Sn": {"isomer_shift_mm_per_s": 3.12, "quadrupole_splitting_mm_per_s": 0.23, "Vzz_1e21_V_per_m2": -2.81, "asymmetry": 0, "Vzz_axis": "along c", "contact_hyperfine_field_T": null}}}, "ground_state": {"method": "r²SCAN+rVV10", "program": "dft", "energy_above_hull_meV_per_atom": 53, "magnetic_order": "ferromagnetic"}, "notes_on_the_results": {"notes": ["At Sn the calculation gives a contact hyperfine field of −157.4 T, counted as positive along the crystal's net spin moment.", "By Löwdin's projections, Sn's valence shell holds 1.74 s and 2.04 p electrons, of which the p orbital along the axis of Vzz holds 0.70 electrons, and the two across it 0.67 each on average. These counts move charge from anions to cations, so they compare only between sites with like neighbours, and to about 0.03 electron. In our tests an imbalance of under 0.2 electron followed the gradient poorly. In a few test crystals an s electron was worth about +3.6 mm/s of shift, and a p electron −0.4."]}, "run_times": {"this_property": ["r²SCAN+rVV10 single point with electric field gradients, 2 runs (13 atoms, spin-polarised): 56 s (320 k-points) and 86 s (8×8×8 k-mesh) on 16 vCPUs (Intel Xeon).", "r²SCAN+rVV10 single point (13 atoms, 320 k-points, spin-polarised): 1.9 min on 16 vCPUs (Intel Xeon).", "Together these used 67 vCPU-minutes."]}}